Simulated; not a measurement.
{"formula": "Cs2SiTe2S", "space_group": "C2/m", "property": "effective masses", "method": {"name": "r²SCAN+rVV10 without spin–orbit coupling or phonons, as the bare bands' conductivity masses, averaged over each edge's carriers at 300 K", "program": "The DFT code and BoltzTraP2 26.3.1", "known_error": "In our tests against HSE06 with spin–orbit coupling, r²SCAN's mean masses were 8% off for the electrons of 12 semiconductors and 13% off for the holes of nine, which were mostly too light."}, "notes": ["A carrier's mass is the harmonic mean over directions.", "The distance to the next band is the least at one k-point, among the states within 0.1 eV of the edge.", "Spin–orbit coupling on its heavy atoms can change the masses markedly.", "Coordinates of k are in the reciprocal axes of the conventional cell.", "The remaining notes are on the crystal's structure and ground state.", "The gap in r²SCAN+rVV10 is typically 20 to 30% too narrow, by our tests.", "With spin–orbit coupling a gap in r²SCAN+rVV10 is usually too narrow, so it needn't be nearer the real one than the gap without."], "structure": {"cell": {"a": 14.956, "b": 7.602, "c": 10.806, "beta": 127.55}, "sites": [["Cs", "4i", 0.0794, 0, 0.3371], ["Cs", "4i", 0.2755, 0, 0.1712], ["Si", "4i", 0.397, 0, 0.8333], ["Te", "4i", 0.2069, 0, 0.7638], ["Te", "4i", 0.4046, 0, 0.6128], ["S", "4g", 0, 0.2864, 0]], "relaxed_in": "r²SCAN+rVV10", "starting_structure": "a calculated one from the Open Quantum Materials Database"}, "values": {"electron_mass_mₑ": 1.4, "electron_masses_by_direction_mₑ": {"at 11° from the normal to the bc plane": 0.84, "at 11° from c": 2.0, "along b": 2.4}, "electron_density_of_states_mass_mₑ": 1.5, "effective_density_of_conduction_states_at_300_K_per_cm3": 4.7e+19, "conduction_bottom_at": "zone-boundary point k = (1, 0, −0.5)", "distance_to_the_next_conduction_band_eV": 0.22, "hole_mass_mₑ": 1.7, "hole_masses_by_direction_mₑ": {"along b": 0.85, "at 8° from the normal to the ab plane": 2.2, "at 8° from a": 6.5}, "hole_density_of_states_mass_mₑ": 2.4, "effective_density_of_valence_states_at_300_K_per_cm3": 9.5e+19, "valence_top_at": "zone-boundary point k = (1, 0, −0.5)", "distance_to_the_next_valence_band_eV": 0.02}, "ground_state": {"method": "r²SCAN+rVV10", "program": "dft", "energy_above_hull_meV_per_atom": 0, "magnetic_order": "none"}, "run_times": {"this_property": ["r²SCAN+rVV10 single point with band energies, 5 runs (12 atoms, 24 k-points): from 13 s (bands at 37 k-points) to 41 s (bands at 320 k-points) on 16 vCPUs, summing to 2.2 min.", "r²SCAN+rVV10 single point with band energies (12 atoms, 24 k-points, bands at 5 k-points): 8 s on 4 vCPUs (Intel Xeon).", "BoltzTraP2, band interpolation and Boltzmann transport (12 atoms, 8 bands, 531 irreducible k-points): 14 s on 4 vCPUs (AMD EPYC).", "Together these used 36 vCPU-minutes."]}}